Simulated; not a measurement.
{"material": "amorphous Hf₅₃Ti₄₇ oxide", "nominal_atomic_percent": {"Hf": 17.67, "O": 66.67, "Ti": 15.67}, "how_its_cells_were_made": "The learned potential PET-MAD-S 1.6 cooled 6 melts of about 102 atoms (starting temperature 3800 to 4200 K) at 85 to 92 K/ps, with its pressure corrected to DFT's, to 45% of their starting temperature, and then to 300 K in a few ps. VASP, in r²SCAN+rVV10 without spin, then relaxed each glass's atoms and volume at 0 K. Springs kept the hot anions from pairing. So fast a quench leaves more disorder than a real glass has, and the composition may really crystallise or unmix.", "cell": "Number 3 of 6. One cell's values scatter about the glass's.", "atoms_in_the_cell": {"Hf": 18, "O": 68, "Ti": 16}, "structure": {"method": "A learned potential's quench, last relaxed in r²SCAN+rVV10 by our DFT code.", "cubic_cell_side_angstrom": 10.631, "positions_angstrom": {"Hf": [[9.1, 1.85, 3.86], [1.81, 2.71, 3.05], [5.06, 9.77, 8.99], [2.01, 7.21, 9.71], [3.76, 8.14, 6.5], [3.58, 0.15, 4.18], [8.17, 2.51, 8.86], [5.77, 2.43, 3.38], [9.13, 6.08, 10.03], [7.2, 7.97, 6.86], [0.66, 10.05, 5.14], [8.94, 7.12, 4.1], [2.0, 0.34, 7.87], [6.61, 9.44, 3.89], [9.7, 9.75, 9.63], [4.17, 4.88, 0.92], [3.91, 8.1, 2.35], [2.98, 3.58, 8.82]], "O": [[0.24, 9.63, 7.06], [3.18, 9.24, 8.35], [1.16, 3.18, 9.62], [9.33, 1.96, 10.58], [2.36, 7.09, 3.15], [9.31, 4.92, 1.08], [4.11, 3.03, 10.51], [0.15, 5.32, 5.91], [8.8, 8.04, 10.42], [7.92, 0.22, 3.1], [8.24, 8.28, 2.53], [7.48, 1.66, 7.01], [5.7, 4.04, 2.11], [6.12, 0.77, 9.22], [7.97, 5.49, 3.38], [5.83, 8.92, 2.04], [0.52, 6.34, 0.23], [1.21, 7.87, 5.42], [5.45, 5.36, 9.97], [3.76, 2.11, 3.36], [7.02, 2.6, 10.57], [2.17, 7.12, 7.64], [8.01, 2.87, 2.36], [2.37, 4.56, 1.93], [8.3, 10.22, 0.59], [9.64, 0.62, 5.36], [2.89, 5.41, 9.93], [7.32, 6.28, 0.73], [3.39, 6.28, 5.49], [5.96, 1.23, 1.64], [0.03, 6.01, 3.29], [1.95, 1.41, 1.32], [2.73, 10.05, 5.93], [2.12, 3.95, 7.02], [7.38, 2.55, 4.66], [7.65, 4.94, 6.09], [0.35, 3.29, 1.69], [5.36, 6.92, 7.22], [4.42, 8.78, 4.36], [1.09, 0.37, 9.75], [3.05, 10.0, 2.41], [9.63, 3.31, 6.88], [8.31, 9.26, 8.09], [10.19, 9.01, 3.8], [9.95, 1.0, 2.21], [0.48, 8.4, 9.09], [7.7, 6.4, 8.29], [0.31, 9.55, 1.0], [7.57, 9.75, 5.72], [6.03, 8.42, 9.99], [5.43, 9.29, 7.07], [10.34, 6.27, 8.3], [1.14, 1.56, 6.54], [5.54, 0.54, 4.29], [9.36, 0.82, 8.47], [8.97, 4.33, 8.99], [3.94, 0.14, 10.52], [2.23, 4.2, 4.56], [3.36, 1.66, 8.24], [9.22, 7.3, 6.18], [5.12, 3.54, 5.23], [7.05, 7.59, 4.79], [1.61, 0.82, 4.01], [2.87, 8.36, 0.47], [6.59, 3.65, 8.07], [4.75, 6.5, 1.75], [4.35, 4.58, 7.6], [0.09, 2.96, 4.26]], "Ti": [[0.51, 5.19, 1.68], [7.13, 8.12, 0.77], [3.6, 4.52, 5.9], [0.38, 7.66, 7.22], [9.56, 9.77, 2.17], [5.27, 1.62, 10.61], [1.63, 6.26, 4.5], [0.52, 2.11, 0.22], [9.28, 5.19, 7.09], [6.76, 3.38, 6.21], [2.26, 10.31, 0.7], [0.62, 3.31, 6.05], [5.97, 5.46, 8.34], [8.56, 0.18, 6.86], [7.94, 1.4, 1.17], [7.56, 4.76, 1.88]]}}, "density": {"method": "The volume that VASP's r²SCAN+rVV10 gave after the learned potential's quench.", "known_error": "It was 4% from the measured density (root mean square) in 45 oxide glasses and dense films.", "g_per_cm3": 7.0}, "thermal_conductivity": {"method": "Calculated by the harmonic theory of Allen and Feldman, in r²SCAN+rVV10 without spin, by our plane-wave PAW DFT code. That relaxed the cell's atoms again at its volume, to 0.003 eV/Å, and found its force constants by perturbation theory, at 500 eV and Γ. They were interpolated to 4×4×4 wavevectors, with the long-ranged forces of the Born charges. A mode's diffusivity sums its couplings to the others by the heat flux, and we gave that sum's delta function a Gaussian's standard deviation of 1.2 meV, which is four spacings of the lower half of the modes. The modes have Bose–Einstein statistics, and the structure is frozen at every temperature. Anharmonicity, the long free paths of sound waves, any electrons' heat and a film's interfaces are left out.", "known_error": "It usually reads low, and it failed its check on films. For about 55 bulk oxide glasses at room temperature, it gave a median 0.8 of the measured value, and 0.65 to 1.1 for eight in ten. About a quarter of those were measured as diffusivities, which we multiplied by our own heat capacities. For 19 oxide and nitride films the median was 0.8 too, but that range was 0.5 to 1.6, and it predicted the changes between one laboratory's films no better than assuming none. In–Zn and In–Ga–Zn oxides read 0.45 to 0.75, and no oxide of Hf or Zr could be checked. Other temperatures are nearly unchecked, and the cold values can be much lower still, as Si₃N₄'s was at 100 K.", "at_300_k_w_per_m_k": 0.938, "along_x_y_and_z_at_300_k_w_per_m_k": [0.983, 0.913, 0.919], "by_temperature_w_per_m_k": {"100 K": 0.424, "150 K": 0.609, "200 K": 0.753, "250 K": 0.86, "300 K": 0.938, "400 K": 1.04, "500 K": 1.09, "600 K": 1.13}}, "dielectric_response": {"method": "Perturbation theory in r²SCAN+rVV10 by our DFT code, on a shifted 2×2×2 mesh, with the ions' part from the harmonic modes at Γ. One soft mode can dominate that part in a cell.", "known_error": "These weren't themselves checked against measurements. In 356 oxide cells both constants were a median 2% above those of a method in VASP, whose static constant erred by about 25% against measured oxides. That one was 1.6 to 1.8 times too high for five of nine films with much La or Zr, and only 0.4 to 0.6 of the four highest measured constants, those of Nb₂O₅, SrTa₂O₆, LaLuO₃ and a bismuth borate.", "electronic_dielectric_constant": 4.94, "static_dielectric_constant": 23.5, "mean_born_charges_e": {"Hf": 5.3, "O": -2.56, "Ti": 4.93}}, "run_times": ["r²SCAN+rVV10 relaxation, perturbation theory with a field and Allen–Feldman sums in our DFT code (102 atoms): 599 s on 16 vCPUs (AMD EPYC)."]}